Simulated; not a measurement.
{"formula": "Cu2RuO5", "space_group": "C2/m", "property": "magnetic ordering temperature, exchange couplings and magnons", "method": {"name": "r²SCAN linear response, with a classical Monte Carlo", "program": "The DFT code and UppASD 6.0.2", "known_error": "On insulators it came within a fifth of the measured ordering temperature for 10 of 16 in our first test, but within a quarter for only 3 of 11 in a second, where it gave 0.5 to 5 times the measured one."}, "notes": ["These values belong to the calculated collinear order, which may well not be the real one, and another order would have others.", "The spins are turned slightly, with all the electrons free to relax, and the energy is mapped on E = −Σ J e·e over pairs of unit vectors, so a positive J favours parallel spins.", "The response is on a k-mesh of 144 points, with 332 empty bands and a smearing of 0.1 eV.", "Moments on 4d and 5d elements, here Ru, often shrink when they're turned far, which this model leaves out. Of the insulators on which we first tested this response against measurement, only one had such spins.", "The response leaves out the U with which the crystal was relaxed.", "The model leaves out anisotropy, which can hold a collinear order against a small gain.", "The Curie–Weiss temperature is much rougher than an ordering temperature, and can have the wrong sign where couplings compete.", "A coupling's neighbours are the number of such pairs that an atom of its first site has, on average.", "On Cu, r²SCAN's magnons are probably too high, as Sr₂CuO₂Cl₂'s are by over half.", "An element's sites are numbered as they come in the structure.", "The remaining notes are on the crystal's structure and ground state.", "r²SCAN+U can choose the wrong magnetic order, or give one to a crystal that really has none.", "Where Cu is beyond divalent, the gap and the moments can be false: r²SCAN with a U gave both to LaCuO₃, whose films are paramagnetic metals (Wang et al., arXiv:2504.07369, 2025)."], "caution": "Some of these results are doubtful; see the notes after them.", "values": {"neel_temperature_K": 145, "mean_field_temperature_K": 295, "curie_weiss_temperature_K": -197, "model_keeps_the_order": false, "magnon_bandwidth_meV": null, "mean_spins_with_what_they_induce_μB": {"Cu1": 0.7, "Cu2": 0.76, "Ru": 1.43}, "chief_couplings": [{"pair": "Cu2–Cu2", "distance_Å": 2.84, "neighbours": 1, "spins": "opposed", "J_meV": 4.7}, {"pair": "Cu1–Cu2", "distance_Å": 2.95, "neighbours": 2, "spins": "parallel", "J_meV": 1.8}, {"pair": "Cu1–Cu2", "distance_Å": 3.44, "neighbours": 2, "spins": "opposed", "J_meV": -2.7}, {"pair": "Cu1–Cu1", "distance_Å": 3.18, "neighbours": 2, "spins": "parallel", "J_meV": -15.9}, {"pair": "Cu2–Ru", "distance_Å": 3.29, "neighbours": 2, "spins": "opposed", "J_meV": -10.1}, {"pair": "Cu2–Ru", "distance_Å": 3.59, "neighbours": 1, "spins": "parallel", "J_meV": 14.4}, {"pair": "Cu1–Ru", "distance_Å": 3.41, "neighbours": 2, "spins": "opposed", "J_meV": -30.1}, {"pair": "Cu1–Ru", "distance_Å": 3.86, "neighbours": 2, "spins": "parallel", "J_meV": 3.4}, {"pair": "Ru–Ru", "distance_Å": 4.48, "neighbours": 1, "spins": "opposed", "J_meV": -7.5}]}, "structure": {"cell": {"a": 9.565, "b": 6.36, "c": 8.159, "beta": 121.28}, "sites": [["Cu", "4e", 0.25, 0.25, 0], ["Cu", "4i", 0.0532, 0, 0.1981], ["Ru", "4i", 0.3957, 0, 0.6829], ["O", "4i", 0.1545, 0, 0.0343], ["O", "4i", 0.2606, 0, 0.4338], ["O", "4i", 0.3082, 0, 0.8239], ["O", "8j", 0.0324, 0.2792, 0.7547]], "relaxed_in": "r²SCAN+U (U = 3 eV on Cu)", "starting_structure": "a calculated one from the Open Quantum Materials Database"}, "ground_state": {"method": "r²SCAN+U", "program": "dft", "energy_above_hull_meV_per_atom": 90, "magnetic_order": "antiferromagnetic"}, "notes_on_the_results": {"notes": ["In this calculation it has a gap of only 0.05 eV. That is judged on a k-mesh, between whose points so narrow a gap may close. The moments on O1 (0.22 μB), O2 (0.16 μB) and O3 (0.19 μB) count as induced, and not as spins. Its k-mesh is coarser than usual, since the response on the usual one is too large for what a run is given here, so the couplings are less well converged.", "All of one atom's couplings add up to: Cu1 +48.9, Cu2 +41.0, Ru +112 meV. In such a sum each counts as positive where it favours this order. The model fades them out between 7 and 14 Å, and each sum is of the faded ones, though the chief couplings are given whole. In the model, parallel spins lie 61 meV per spin above this order, with the structure held.", "Cooled in UppASD, the model ends in a spiral or canted state, 0.10 meV per spin below this order. That gain is 0.3% of the cooled state's energy. In that state the Cu1–Cu1 pairs at 3.18 Å that are parallel in this order have a mean cosine of +0.68, and the Cu1–Ru pairs at 3.41 Å that are opposed in this order have a mean cosine of −0.92.", "In a classical Monte Carlo (UppASD) the cooled state orders at 145 K, against 295 K in mean field. That state isn't the collinear order that was calculated, but is nearly level with it and has no net moment either, so its temperatures are taken for the crystal's. In one direction its order has next to no stiffness, since its layers or chains are hardly coupled or since couplings cancel, and a lone layer or chain of such spins never quite orders. So the Monte Carlo's figure is only an estimate: the temperature at which the order spreads across the finite sample that was simulated, or across one of its layers. Whether and where the real crystal orders would depend on its anisotropy and on quantum fluctuations, which are left out.", "With the same couplings, quantum spins that all had one S would have mean-field and Curie–Weiss temperatures (S + 1)/S times as large as these classical ones. But the model's moments differ in size, and if the real spins do too, no such factor holds.", "The remaining notes are on the crystal's structure and ground state.", "The crystal has moments on Ru, which has no U, and in our tests on such compounds the gap in r²SCAN+U was typically a third of HSE06's.", "The ground state leaves out spin–orbit coupling, which is strong on Ru, and can change or remove the moments, and with them the order and any gap."]}, "run_times": {"this_property": ["r²SCAN single point (32 atoms, 45 k-points, spin-polarised, light settings): 47 s on 16 vCPUs (AMD EPYC).", "r²SCAN single point with exchange couplings, out of memory (32 atoms, 240 k-points, spin-polarised): 12 s on 16 vCPUs (AMD EPYC).", "r²SCAN single point with exchange couplings (32 atoms, 144 k-points, spin-polarised): 1.7 h on 32 vCPUs (AMD EPYC).", "UppASD, classical Heisenberg Monte Carlo temperature scan with the model's ground state (12 spins and 1,948 couplings per cell, supercells of some thousands of spins): 75 s on 16 vCPUs (AMD EPYC).", "Together these used 55 vCPU-hours."]}}